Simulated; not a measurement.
{"formula": "Sr2GaTaO6", "space_group": "I4/m", "property": "point defect", "of": {"defect": "Ta vacancy"}, "method": {"name": "DD-RSH-CAM supercell at one k-point, with the atoms held where r²SCAN left them after a search in PBEsol, and corrected for its size", "program": "VASP 6.6.1, with our DFT code for the band gap and the permittivities, and pydefect 0.10.1 for the correction", "known_error": "This sort of defect wasn't checked systematically, but donors' levels deeper than 0.1 eV were 0.4 eV from measured ones on average, and anion vacancies' 0.2 eV."}, "notes": ["Charges from +3 to −5 were calculated, in a supercell of 60 atoms whose images lie 9.6 Å apart. There, at one mean-value k-point, away from Γ, VASP relaxed 75 defect structures with PBEsol, and then, with r²SCAN, the best at each charge that the defect held. A relaxation stops, often at its first step in the second functional, once it is predicted to gain under 4 meV more in the first or 8 meV in the second, and that gain is counted. One that runs out of steps may have up to 50 meV left. The size correction (after Kumagai and Oba) uses a static permittivity of 25 to 27 by axis.", "Each charge's spin was chosen at a k-point that splits degenerate levels, and in PBEsol unless another came close there, so a higher one may be the true one. Only the nearest neighbours are listed, so longer bonds may be left out.", "The remaining notes are on the crystal's structure and ground state.", "In a wide-gap oxide of Ti, V, Nb, Ta, Mo or W, the gap in r²SCAN is typically 0 to 15% below the measured edge of absorption, by our tests.", "With spin–orbit coupling a gap in r²SCAN is usually too narrow, so it needn't be nearer the real one than the gap without."], "caution": "Some of these results are doubtful; see the notes after them.", "structure": {"cell": {"a": 5.561, "c": 7.927}, "sites": [["Sr", "4d", 0, 0.5, 0.25], ["Ga", "2a", 0, 0, 0], ["Ta", "2b", 0, 0, 0.5], ["O", "4e", 0, 0, 0.2503], ["O", "8h", 0.2222, 0.2777, 0]], "relaxed_in": "r²SCAN", "starting_structure": "a measured one from the Crystallography Open Database"}, "values": {"host_band_gap_eV": 6.97, "stable_charges": null, "transition_levels": [{"charges": "+3/+2", "above_valence_band_eV": 1.64, "below_conduction_band_eV": 5.34}, {"charges": "+2/-1", "above_valence_band_eV": null, "below_conduction_band_eV": null}, {"charges": "-1/-5", "above_valence_band_eV": 2.81, "below_conduction_band_eV": 4.17}]}, "ground_state": {"method": "r²SCAN", "program": "our DFT code", "energy_above_hull_meV_per_atom": 0, "magnetic_order": "none"}, "notes_on_the_results": {"notes": ["VASP then ran DD-RSH-CAM on ten of the defect's structures and on the perfect cell, with the atoms held. Those are the states that were stable in r²SCAN or might become so, and the hybrid hasn't tested any other charge. The valence-band top is the perfect cell's highest level, moved by r²SCAN's step from its k-point to the true top, and the gap of 7.0 eV is DD-RSH-CAM's by our DFT code. These values leave out spin–orbit coupling, which narrows the ground state's gap by 0.11 eV. DD-RSH-CAM's share of exact exchange falls from 100% at short range to 24% at long range, which is the inverse of the crystal's electronic permittivity, and is half way between at 0.3 Å. Where a band edge is made of d levels whose shell isn't full, DD-RSH-CAM's gap can be far too wide: by 1 to 3 eV in the monoxides from MnO to NiO (Liu et al., 2020, J. Phys.: Condens. Matter 32, 015502). In our tests it is 0.7 eV too wide in TiO₂, whose shell is empty, and in LiCoO₂, whose cobalt has no moment, it is 6.5 eV where HSE06 gives 4.2.", "The study in r²SCAN has these doubts. The closed shell at a charge of +1 came out unstable beside a stable open one, from whose structure it wasn't started. So a lower form or spin of it may have been missed, and its energy and levels aren't settled. With the Fermi level at the conduction-band bottom, Ga on Ta's site and a distant vacancy of Ga together cost 1.7 eV less, so there this vacancy may turn into such a pair. By this method a hole also traps itself in the perfect crystal, by 0.38 eV, so no more than the rest of its depth binds it to the defect. The hybrid ran only on its structures, so a level beside a charge of +1 isn't settled here either.", "As the Fermi level rises through the gap, the defect's charge seems to go from +3 to +2, then −1, then −5. (+3/+2) lies 1.64 eV above the valence-band top and 5.34 eV below the conduction-band bottom. (+2/−1) isn't settled, and came out 2.53 eV above the valence-band top and 4.45 eV below the conduction-band bottom. It takes more than one electron at once (negative U), and there the charge +1 lies 0.22 eV higher and 0 lies 0.46 eV higher. (−1/−5) lies 2.81 eV above the valence-band top and 4.17 eV below the conduction-band bottom. It takes more than one electron at once (negative U), and there the charge −2 lies 0.18 eV higher, −3 lies 0.43 eV higher and −4 lies 0.06 eV higher.", "Counting from the valence-band top, the study from r²SCAN's energies, in HSE06's gap of 5.7 eV, has (+3/+2) at 1.13 eV; (+2/0) at 1.64 eV; (0/−1) at 1.70 eV; (−1/−4) at 1.93 eV; (−4/−5) at 1.98 eV. That puts (+3/+2) 4.54 eV, (+2/0) 4.02 eV, (0/−1) 3.96 eV, (−1/−4) 3.74 eV and (−4/−5) 3.69 eV below HSE06's conduction-band bottom. That study's energy at a charge of −4 isn't plain r²SCAN's, whose self-interaction tends to spread a carrier. The trapped hole's energy is taken from its orbital, as calculated in the same structure without that carrier. Not all of that study's levels are settled.", "At a charge of −5, its 6 nearest O (at first 1.98 Å away) move about 0.2 Å outwards. At a charge of −1, one O atom nearby moves 1.5 Å towards the site, and then has 2 O at 1.46 to 1.49 Å. At a charge of +2, with one unpaired electron and 63% of the atoms' spin on one O, one O atom nearby moves 1.5 Å, and then has 2 O at 1.43 Å, while one other O atom moves 1.4 Å, and 5 atoms have between them formed 3 O–O bonds of 1.40 to 1.44 Å. At a charge of +3, with two unpaired electrons and 90% of the atoms' spin on four O, one O atom nearby moves 1.5 Å, and then has 2 O at 1.38 to 1.41 Å, while one other O atom moves 1.3 Å, and 5 atoms have between them formed 3 O–O bonds of 1.31 to 1.41 Å.", "At a charge of 0, DD-RSH-CAM leaves a force of 3.2 eV/Å, net of any in the perfect cell, on an atom of a localised state that misses being stable by 0.46 eV, so that state might gain up to some tenths of an eV by relaxing. With self-interaction taken out, the study in r²SCAN traps a hole 1.98 eV from the valence-band top, at a charge of −4. Methods can differ by half an eV or more on such a carrier, even on one structure.", "At a charge of −3 or above, the vacancy's holes can bond the anions around it in many ways. So further starting structures brought those anions together, or moved one towards the empty site. The most promising new structures, if any, were also relaxed in r²SCAN, and count where it finds them clearly lower. A still lower one isn't ruled out. At a charge of −5 the correction for the cell's size is 3.5 eV. It takes the charge as a point, and hasn't been tested here at so high a charge, so what rests on that state is less sure than usual.", "In r²SCAN another spin lay about as low at a charge of +3. The hybrid wasn't run with that spin, so such a charge may be more stable than it seems here."]}, "run_times": {"this_property": ["Our DFT code, r²SCAN DFPT permittivity and Born charges with their ground state (10 atoms, 4×4×4 k-mesh, further k-points of its own for the field's response): 18 s on 16 vCPUs (Intel Xeon).", "Our DFT code, RPA@r²SCAN dielectric matrix at one q-point with its ground state (10 atoms, 4 k-points, 1,100 empty bands, 150 eV screening cutoff): 12 s on 16 vCPUs (AMD EPYC).", "Our DFT code, DD-RSH-CAM single point (10 atoms, 4×4×4 k-mesh): 23 s on 16 vCPUs (AMD EPYC).", "Our DFT code, DD-RSH-CAM's screened stand-in single point with band energies (10 atoms, 4×4×4 k-mesh, bands at 3 k-points): 36 s on 16 vCPUs (AMD EPYC).", "Our DFT code, HSE06 single point with band energies (10 atoms, 4×4×4 k-mesh, bands at 3 k-points): 24 s on 16 vCPUs (AMD EPYC).", "Our DFT code, r²SCAN single point with band energies (10 atoms, 6×6×6 k-mesh, bands at 4 k-points): 11 s on 4 vCPUs (AMD EPYC).", "Our DFT code, r²SCAN DFPT Γ-point phonons, permittivity and Born charges with their ground state (10 atoms, 4×4×4 k-mesh, further k-points of its own for the field's response): 21 s on 16 vCPUs (Intel Xeon).", "pydefect, finite-size charge corrections, 102 runs: 2 to 4 s each on 4 vCPUs, summing to 3.7 min.", "Its runs, timed or not, include those on the perfect crystal, and the semilocal search for the defect's structures."]}}